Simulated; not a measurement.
{"formula": "Cd5SeS4", "space_group": "R3m", "property": "band gap", "method": {"name": "HSE06, without phonons or spin–orbit coupling, but for the values that name the coupling", "program": "dft", "known_error": "In our tests on 150 semiconductors to which it gave 1 to 4 eV, HSE06 missed the measured gap by 0.3 eV on average, and was up to about 1 eV too narrow in ionic ones."}, "notes": ["The change that spin–orbit coupling makes to the gap is from HSE06 made self-consistent with it.", "In our tests on 16 gaps under 4 eV, HSE06 with the coupling was 0.2 eV narrower than measured on average, and it can be 1 eV narrower in an ionic crystal."], "values": {"band_gap_eV": 1.71, "gap_type": "direct", "valence_top_at": "Γ", "conduction_bottom_at": "Γ", "least_direct_gap_eV": 1.71, "band_gap_with_spin_orbit_eV": 1.59, "least_direct_gap_with_spin_orbit_eV": 1.59}, "structure": {"cell": {"a": 4.171, "c": 51.133}, "sites": [["Cd", "3a", 0, 0, 0], ["Cd", "3a", 0, 0, 0.1965], ["Cd", "3a", 0, 0, 0.3987], ["Cd", "3a", 0, 0, 0.5955], ["Cd", "3a", 0, 0, 0.7976], ["Se", "3a", 0, 0, 0.6471], ["S", "3a", 0, 0, 0.0494], ["S", "3a", 0, 0, 0.2461], ["S", "3a", 0, 0, 0.4483], ["S", "3a", 0, 0, 0.8472]], "relaxed_in": "r²SCAN+rVV10", "starting_structure": "a calculated one from the Alexandria database"}, "ground_state": {"method": "r²SCAN+rVV10", "program": "dft", "energy_above_hull_meV_per_atom": 7, "band_gap_eV": 1.16, "magnetic_order": "none"}, "run_times": {"this_property": ["HSE06 single point, 2 runs (10 atoms): 88 s (64 k-points) and 1.9 min (100 k-points) on 16 vCPUs.", "r²SCAN+SOC single point with band energies (10 atoms, 25 k-points, with a search for the band edges): 2.3 min on 16 vCPUs (Intel Xeon).", "HSE06+SOC single point (10 atoms, 64 k-points): 5.3 min on 16 vCPUs (AMD EPYC).", "r²SCAN single point, 2 runs (10 atoms): 5 s (49 k-points) and 12 s (196 k-points) on 4 vCPUs (Intel Xeon).", "r²SCAN single point with band energies, 2 runs (10 atoms, 49 k-points): 16 s (bands at 28 k-points) and 26 s (bands at 3 k-points) on 4 vCPUs (Intel Xeon).", "Together these used 3.0 vCPU-hours."]}}